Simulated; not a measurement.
{"formula": "MgGa2Te2Se2", "space_group": "P1", "property": "electronic permittivity and Born charges", "method": {"name": "HSE06 perturbation theory, with the ions held, on the structure from r²SCAN+rVV10", "program": "dft", "known_error": "In our tests of HSE06 on 19 crystals without moments, the electronic permittivity was typically 2% from the measured one, and at worst 35% too low."}, "notes": ["The indices and the reflectance, at normal incidence, hold well below the gap and above the vibrations, and the polarisability is by Clausius and Mossotti's relation. A single permittivity is a mean over directions, and the single index and the reflectance follow from the mean electronic permittivity. The principal indices are listed lowest first, and the birefringence is their spread.", "Tensors have x along a and y in the plane of a and b, and a Born tensor is that of the atom at its site's listed position, with a row for each direction of the field. An element's sites are numbered in the structure's order.", "The structure's stability wasn't tested in HSE06.", "The values leave out spin–orbit coupling.", "The remaining notes are on the crystal's structure and ground state.", "The gap in r²SCAN+rVV10 is typically 20 to 30% too narrow, by our tests.", "With spin–orbit coupling a gap in r²SCAN+rVV10 is usually too narrow, so it needn't be nearer the real one than the gap without."], "values": {"electronic_permittivity": 6.64, "refractive_index": 2.58, "principal_refractive_indices": [2.532, 2.554, 2.641], "birefringence": 0.109, "reflectance_below_the_gap": 0.194, "electronic_polarisability_Å3_per_formula_unit": 31.1, "electronic_permittivity_tensor": [[6.42, -0.03, 0.08], [-0.03, 6.56, -0.12], [0.08, -0.12, 6.92]], "born_charges_e": [{"site": "Mg", "mean": 2.06, "tensor": [[2.15, 0.36, -0.02], [-0.36, 2.21, -0.04], [-0.12, 0.01, 1.83]]}, {"site": "Ga1", "mean": 2.58, "tensor": [[2.48, 0.44, -0.05], [-0.48, 2.48, 0.04], [0.08, 0.01, 2.79]]}, {"site": "Ga2", "mean": 2.6, "tensor": [[2.47, -0.61, 0], [0.61, 2.51, -0.04], [0.13, 0.08, 2.83]]}, {"site": "Te1", "mean": -1.61, "tensor": [[-1.33, -0.35, 0.22], [-0.25, -1.82, -0.35], [0.25, -0.35, -1.67]]}, {"site": "Te2", "mean": -1.54, "tensor": [[-1.73, 0.23, -0.3], [0.34, -1.33, -0.48], [-0.41, -0.53, -1.55]]}, {"site": "Se1", "mean": -2.06, "tensor": [[-2.2, 0.24, 0.63], [0.39, -1.84, 0.26], [0.5, 0.21, -2.14]]}, {"site": "Se2", "mean": -2.04, "tensor": [[-1.84, -0.31, -0.49], [-0.24, -2.2, 0.61], [-0.43, 0.58, -2.08]]}]}, "structure": {"cell": {"a": 5.917, "b": 5.981, "c": 6.946, "alpha": 114.32, "beta": 114.44, "gamma": 90.2}, "sites": [["Mg", "1a", 0, 0, 0], ["Ga", "1a", 0.2718, 0.7746, 0.497], ["Ga", "1a", 0.4998, 0.5415, 0.995], ["Te", "1a", 0.1136, 0.16, 0.7195], ["Te", "1a", 0.8678, 0.4167, 0.2758], ["Se", "1a", 0.4026, 0.8986, 0.2599], ["Se", "1a", 0.613, 0.6293, 0.7308]], "relaxed_in": "r²SCAN+rVV10", "starting_structure": "a calculated one from the Open Quantum Materials Database"}, "ground_state": {"method": "r²SCAN+rVV10", "program": "dft", "energy_above_hull_meV_per_atom": 37, "magnetic_order": "none"}, "run_times": {"this_property": ["HSE06 single point (7 atoms, 3×3×3 k-mesh): 21 s on 16 vCPUs (Intel Xeon).", "HSE06 DFPT permittivity and Born charges with their ground state (7 atoms, 3×3×3 k-mesh, further k-points of its own for the field's response): 12 min on 16 vCPUs (Intel Xeon).", "Together these used 3.3 vCPU-hours."]}}